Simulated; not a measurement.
{"conductor": "Mo (bcc)", "boundary": "Σ5 (210)[001] symmetric tilt boundary", "disorientation_deg": 36.9, "guest": "N", "series": ["The resistance that guests add to the Σ5 (210)[001] symmetric tilt boundary of Mo (bcc)", "The resistance that N adds to conductors' grain boundaries"], "method": "Landauer transmission at zero bias between two semi-infinite perfect crystals, from plane-wave PAW DFT in our DFT code, in r²SCAN, PBEsol and LAK (the meta-GGA of Lebeda, Aschebrock and Kümmel), all on one structure. The junction's potential comes from a slab of 278 atoms, with about 15 Å or more of each crystal, k-points that span 38 Å or more, a Gaussian smearing of 0.1 eV and no search for lower electronic states. Each crystal's potential comes from a bulk run of its own. The plane waves fade out smoothly around 510 eV in r²SCAN, 480 eV in PBEsol and 570 eV in LAK. The conductance per area, G, is averaged over the electrons' energies at 300 K, with the atoms at rest, and is summed over 352 inequivalent k-points in r²SCAN, which the program refined. With G₁ and G₂ the perfect crystals' ballistic conductances, the specific resistance is 1/G − (1/G₁ + 1/G₂)/2, a formula that takes the arriving electrons' directions to be randomised. 1 fΩ m² is 10⁻¹⁵ Ω m². Those sizes and methods are of the cell with 1.13 guests per nm². The clean boundary has the same cutoffs, in its own repeat.", "structure_found_by": "The clean boundary is flat, ordered and at 0 K. 8,089 trials on interatomic potentials, ranked by the learned potential PET-MAD, proposed its forms. r²SCAN relaxed the best in a periodic bicrystal, whose boundaries are about 13 Å apart, and this is the lowest that ended soundly, or the simplest that ties with it. It was then set between two perfect crystals at r²SCAN's lattice, which were held at the offset of that bicrystal's grains, and r²SCAN relaxed the 19 Å between them again, in a slab with about 7 Å or more of each. At 1.13 guests per nm², a learned potential proposed the guest's sites, r²SCAN relaxed 6 of them, and the lowest sound one was taken. Every cell was relaxed as a bicrystal with guests at one of its two boundaries, whose grains could part and slide, and then between perfect crystals as the clean one was. The guests are an ordered array, and not a random one. The dilute guest had no moment over 0.1 μB, so no cell has spin.", "tests": "On 15 ordered grain boundaries in 11 conductors, 25 Å of each crystal in the slab changed the resistance by at most 0.5%. Relaxing a region about 10 Å thicker around each of those boundaries changed its resistance by at most 2%. As a second code, SIESTA with TBtrans repeated 200 of our smaller ordered boundaries in PBEsol, on the same structures and by the same formula. Of those, 95 had a guest, and 183 were drawn at random. It gave no result on 2 more. Our DFT code's whole resistance differed from SIESTA's by a median 1.3%, and by at most 20%. In seven null tests, in which the guest was the host's own atom in a shaken supercell, the resistance came within 1.5% of the clean boundary's, and our margin for a real change is twice that. Without the refined run, what the guests add in the main method moved by a median 0.2% of the clean boundary's resistance, and by at most 3%, in 51 cells of 19 cases. A null test at copper's coherent twin was then 3.6% off, so without that run the margin is 7% at a boundary that reflects under a tenth.", "lab_check": "We found no usable measurement of what a known amount of an impurity adds to a boundary's resistance. On elemental metals' clean boundaries this method missed its lab check, as in earlier studies, since real polycrystals resisted up to several times as much.", "the_dilute_site": {"about": "In r²SCAN, PBEsol and RPBE, on r²SCAN's structures, scaled to each method's lattice, at a fixed length and at 0 K. A negative energy favours the boundary over the guest's lowest site in the bulk. In 20 tests, twice the area moved such an energy by about 0.04 eV on average (3 to 6% of the mean size), and by 0.2 eV at most. The lab check above isn't of these energies.", "sort": "an added atom", "distance_from_the_boundary's_plane_A": 0.63, "segregation_energy_eV": {"r²SCAN": -2.26, "PBEsol": -2.21, "RPBE": -2.06}}, "by_coverage": [{"guests_per_nm2": 1.13, "guests'_spacing_along_their_rows_and_between_those_A": [7.0, 12.6], "doubts": ["Some of these results are doubtful; see the notes after them."], "results": {"r²SCAN": {"specific_resistance_fOhm_m2": 0.993, "conductance_per_fOhm_m2": 0.5501, "perfect_crystal's_ballistic_conductance_per_fOhm_m2": 1.21, "percent_of_channels_reflected": 54.6, "program's_estimate_of_the_k_sum's_error_in_the_conductance_percent": 0.9}, "PBEsol": {"specific_resistance_fOhm_m2": 0.937, "conductance_per_fOhm_m2": 0.5763, "perfect_crystal's_ballistic_conductance_per_fOhm_m2": 1.25, "percent_of_channels_reflected": 54.0, "program's_estimate_of_the_k_sum's_error_in_the_conductance_percent": 0.8}, "LAK": {"specific_resistance_fOhm_m2": 1.06, "conductance_per_fOhm_m2": 0.521, "perfect_crystal's_ballistic_conductance_per_fOhm_m2": 1.17, "percent_of_channels_reflected": 55.3, "program's_estimate_of_the_k_sum's_error_in_the_conductance_percent": 0.9}}, "clean_boundary's_specific_resistance_fOhm_m2": {"r²SCAN": 0.946, "PBEsol": 0.908, "LAK": 0.991}, "added_resistance_fOhm_m2": {"r²SCAN": 0.047, "PBEsol": 0.029, "LAK": 0.071}, "added_as_percent_of_the_clean": {"r²SCAN": 5, "PBEsol": 3, "LAK": 7}, "agreement": "All 3 methods with a value have it raise the resistance, by 3% to 7%.", "in_r²SCAN": {"guest's_neighbours_within_1.25_times_its_shortest_bonds_A": {"Mo": [2.1, 2.1, 2.1, 2.1, 2.13, 2.18]}, "widening_over_the_clean_boundary_A": 0.03, "grains'_slide_from_the_start_A": 0.05, "largest_change_in_a_distance_under_3.5_A_from_the_start_A": 0.03, "guest's_Bader_charge_e": -1.55}, "notes_on_the_results": {"doubts": ["In r²SCAN and PBEsol and LAK this cell or the clean one lacks the second, refined self-consistent run, so their difference is less sure."]}}], "the_boundary": {"about": "In r²SCAN, for the clean boundary in the periodic bicrystal. A bond joins atoms within 3.8 Å. An atom is disturbed if its neighbours lie, as a root mean square, over a tenth of the shortest bond from their places in either grain.", "lattice_constants_A": [3.151, 3.151, 3.151], "energy_J_m2": 2.16, "excess_volume_A3_per_A2": 0.24, "repeat's_area_A2": 88.8, "the_boundary's_plane_is": "no mirror or glide plane", "disturbed_atoms_per_nm2": 34.9, "net_bonds_missing_per_nm2": 2.3, "shortest_distances_A": {"bicrystal": {"Mo–Mo": 2.51}, "bulk": {"Mo–Mo": 2.73}}}, "structure_at_1.13_guests_per_nm2": {"guest's_place_among_the_atoms_between_counted_from_0": 52, "repeat_in_the_plane_A": [[12.6031, 0.0, 0.0], [0.0, 7.0453, 0.0]], "lower_crystal": {"fills_the_heights_below_A": 3.376, "vectors_A": [[3.1508, 0.0, 0.0], [0.0, 7.0453, 0.0], [-1.5754, 2.1136, 0.7045]], "atoms_A": [["Mo", 8.686, 7.05, 6.547]]}, "atoms_between_A": [["Mo", 2.388, 5.643, 3.726], ["Mo", 5.535, 5.644, 3.733], ["Mo", 8.683, 5.643, 3.726], ["Mo", 11.837, 5.642, 3.722], ["Mo", 0.812, 0.713, 4.431], ["Mo", 3.962, 0.713, 4.44], ["Mo", 7.109, 0.713, 4.44], ["Mo", 10.259, 0.713, 4.431], ["Mo", 11.837, 2.823, 5.13], ["Mo", 2.388, 2.824, 5.138], ["Mo", 5.535, 2.824, 5.15], ["Mo", 8.683, 2.824, 5.138], ["Mo", 10.257, 4.945, 5.837], ["Mo", 0.814, 4.945, 5.837], ["Mo", 3.964, 4.942, 5.846], ["Mo", 7.107, 4.942, 5.846], ["Mo", 11.837, 0.012, 6.538], ["Mo", 2.396, 0.011, 6.545], ["Mo", 8.675, 0.011, 6.545], ["Mo", 5.536, 0.006, 6.574], ["Mo", 0.816, 2.12, 7.249], ["Mo", 10.256, 2.12, 7.249], ["Mo", 3.965, 2.122, 7.27], ["Mo", 7.106, 2.122, 7.27], ["Mo", 11.837, 4.224, 7.911], ["Mo", 2.389, 4.226, 7.937], ["Mo", 8.682, 4.226, 7.937], ["Mo", 5.536, 4.221, 7.969], ["Mo", 0.818, 6.371, 8.651], ["Mo", 10.253, 6.371, 8.652], ["Mo", 3.969, 6.361, 8.677], ["Mo", 7.103, 6.362, 8.676], ["Mo", 11.837, 1.416, 9.364], ["Mo", 2.404, 1.405, 9.371], ["Mo", 8.667, 1.405, 9.371], ["Mo", 5.536, 1.384, 9.42], ["Mo", 0.802, 3.515, 10.03], ["Mo", 10.27, 3.515, 10.03], ["Mo", 3.953, 3.523, 10.065], ["Mo", 7.119, 3.523, 10.065], ["Mo", 11.837, 5.653, 10.595], ["Mo", 2.347, 5.659, 10.679], ["Mo", 8.724, 5.659, 10.679], ["Mo", 5.535, 5.626, 10.827], ["Mo", 0.858, 0.733, 11.635], ["Mo", 10.213, 0.732, 11.636], ["Mo", 3.989, 0.625, 11.674], ["Mo", 7.082, 0.625, 11.674], ["Mo", 2.365, 2.886, 12.067], ["Mo", 8.706, 2.885, 12.067], ["Mo", 11.837, 2.923, 12.072], ["Mo", 5.535, 2.884, 12.092], ["N", 11.838, 6.745, 12.484], ["Mo", 0.601, 5.205, 12.908], ["Mo", 10.474, 5.205, 12.909], ["Mo", 3.056, 5.329, 13.158], ["Mo", 8.019, 5.327, 13.159], ["Mo", 5.538, 5.234, 13.418], ["Mo", 0.844, 2.806, 14.148], ["Mo", 10.226, 2.805, 14.149], ["Mo", 3.984, 2.805, 14.161], ["Mo", 7.087, 2.804, 14.161], ["Mo", 11.838, 0.532, 14.441], ["Mo", 2.364, 0.612, 14.579], ["Mo", 8.707, 0.612, 14.579], ["Mo", 5.535, 0.645, 14.603], ["Mo", 0.874, 5.543, 15.461], ["Mo", 10.197, 5.542, 15.462], ["Mo", 3.972, 5.595, 15.595], ["Mo", 7.099, 5.594, 15.595], ["Mo", 11.837, 3.439, 16.153], ["Mo", 2.408, 3.438, 16.183], ["Mo", 8.662, 3.438, 16.184], ["Mo", 5.536, 3.448, 16.205], ["Mo", 0.808, 1.305, 16.81], ["Mo", 10.263, 1.305, 16.81], ["Mo", 3.957, 1.322, 16.851], ["Mo", 7.113, 1.321, 16.851], ["Mo", 11.837, 6.283, 17.509], ["Mo", 2.377, 6.281, 17.559], ["Mo", 8.694, 6.281, 17.56], ["Mo", 5.535, 6.285, 17.581], ["Mo", 0.805, 4.135, 18.26], ["Mo", 10.265, 4.134, 18.26], ["Mo", 3.958, 4.137, 18.303], ["Mo", 7.112, 4.136, 18.303], ["Mo", 11.837, 2.034, 18.94], ["Mo", 2.378, 2.034, 18.956], ["Mo", 8.692, 2.034, 18.957], ["Mo", 5.535, 2.034, 18.974], ["Mo", 0.802, 6.968, 19.649], ["Mo", 10.268, 6.968, 19.649], ["Mo", 3.951, 6.971, 19.68], ["Mo", 7.119, 6.971, 19.68], ["Mo", 11.836, 4.857, 20.362], ["Mo", 8.692, 4.857, 20.376], ["Mo", 5.535, 4.86, 20.386], ["Mo", 2.377, 4.857, 20.376], ["Mo", 0.805, 2.737, 21.071], ["Mo", 10.265, 2.737, 21.071], ["Mo", 7.113, 2.738, 21.087], ["Mo", 3.956, 2.738, 21.087], ["Mo", 2.379, 0.628, 21.782], ["Mo", 11.836, 0.628, 21.775], ["Mo", 8.69, 0.628, 21.782], ["Mo", 5.535, 0.627, 21.789], ["Mo", 3.957, 5.557, 22.495], ["Mo", 0.806, 5.559, 22.486], ["Mo", 10.263, 5.558, 22.486], ["Mo", 7.112, 5.557, 22.495]], "upper_crystal": {"fills_the_heights_above_A": 22.841, "vectors_A": [[-3.1508, 0.0, 0.0], [0.0, -7.0453, 0.0], [1.5754, -2.1136, 0.7045]], "atoms_A": [["Mo", 10.26, 6.965, 19.67]]}}, "run_times": ["r²SCAN relaxation between two leads, in our DFT code (189 atoms): 23 s on one H200.", "r²SCAN relaxation of a bicrystal and its third vector, in our DFT code, 2 runs (146 to 147 atoms): 140 to 193 s each on 32 vCPUs (AMD EPYC, Intel Xeon).", "r²SCAN relaxation between two leads, in our DFT code (190 atoms): 859 s on 32 vCPUs (Intel Xeon).", "r²SCAN transmission in our DFT code, 2 runs (277 to 278 atoms): 512 to 621 s each on one H100.", "PBEsol transmission in our DFT code, 2 runs (277 to 278 atoms): 16,801 to 20,523 s each on 32 vCPUs (AMD EPYC, Intel Xeon).", "LAK transmission in our DFT code, in which at least one calculation stopped for want of memory (278 atoms): 1,786 s on 32 vCPUs (Intel Xeon).", "LAK transmission in our DFT code, 2 runs (277 to 278 atoms): 620 to 637 s each on one H100.", "transmission in our DFT code, with no result as it passed its time limit: 36,004 s on 32 vCPUs (Intel Xeon)."]}